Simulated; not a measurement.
{"formula": "ZrTaAs", "space_group": "I4/mmm", "property": "orbital make-up of the electronic states", "method": {"name": "r²SCAN, with Löwdin's projections of the states", "program": "our DFT code", "known_error": "In our tests on 61 crystals, our DFT code and VASP agreed within 0.05 eV on a centre and 1 point on a share nine times in ten, but another choice of orbitals often changes a share by 10 to 60% of itself, and typically moves a centre by 0.1 eV, or by 0.3 for an early metal's d and 0.7 for a metal's p."}, "notes": ["Our DFT code projects the states on free atoms' orbitals, made orthogonal by Löwdin's method, and our own script averages over energy, so counts and shares are approximate.", "A shell's centre is the mean energy of the middle 80% of its filled states, over all its element's atoms, and its marks are the means around their 10% and 90% points. Its count includes its share of the bonds, so a formally empty shell has one too.", "Energies are from the Fermi level, and states are counted down to −17 eV. A shell may have gaps between its marks, so its centre is a mean and needn't be a level. Weight in a distant band can pull a mark far out, and the centre too.", "Densities of states are of both spins, and are converged to about 5%, except beside narrow peaks and in dips. Those at the Fermi level are averaged over about 0.1 eV, so beside a steep edge they take in its tail.", "The rest of the states lies in shells that aren't named, such as most elements' outer s, or in no orbital, as between the atoms. Most metals' empty p shells aren't projected on, so their neighbours' counts and shares take in part of that weight.", "These states are calculated without spin–orbit coupling, which would split Ta 5d."], "caution": "The crystal's structure or ground state is in some doubt; see the notes after the results.", "values": {"filled_shells": {"Zr 4d": {"electrons_per_atom": 3.2, "centre_eV": -2.64, "lower_mark_eV": -6.9, "upper_mark_eV": -0.6}, "Ta 5d": {"electrons_per_atom": 4.1, "centre_eV": -2.75, "lower_mark_eV": -6.2, "upper_mark_eV": -0.9}, "As 4s": {"electrons_per_atom": 1.5, "centre_eV": -12.6, "lower_mark_eV": -13.1, "upper_mark_eV": -10.5}, "As 4p": {"electrons_per_atom": 3.7, "centre_eV": -4.79, "lower_mark_eV": -6.4, "upper_mark_eV": -2.9}}, "states_at_the_fermi_level_per_eV_per_atom": 0.45, "mean_states_per_eV_per_atom_in_ranges_from_the_fermi_level": {"−1.5 to 0 eV": 0.49, "−0.3 to 0 eV": 0.4, "0 to 0.3 eV": 0.54, "0 to 1.5 eV": 0.6}, "shares_at_the_fermi_level_percent": {"Zr 4d": 50, "Ta 5d": 36, "As 4p": 6, "As 4s": 1, "the rest": 7}, "states_at_the_fermi_level_per_eV_per_atom_of_its_element": {"Zr 4d": 0.68, "Ta 5d": 0.48, "As 4s": 0.012, "As 4p": 0.078}}, "structure": {"cell": {"a": 3.905, "c": 14.48}, "sites": [["Zr", "4e", 0, 0, 0.1727], ["Ta", "4c", 0, 0.5, 0], ["As", "4e", 0, 0, 0.3637]], "relaxed_in": "r²SCAN", "starting_structure": "a calculated one, made by putting other elements into a structure from the Materials Project or the Crystallography Open Database and relaxing it with the learned potential PET-OMat"}, "ground_state": {"method": "r²SCAN", "program": "our DFT code", "energy_above_hull_meV_per_atom": 30, "magnetic_order": "none"}, "notes_on_the_results": {"notes": ["Within 1.5 eV of the Fermi level the density of states, per eV and atom and averaged over about 0.1 eV, is highest (0.81) at the lower end of that range. Within 1.5 eV of the Fermi level it is lowest (0.26) at −0.60 eV.", "The remaining notes are on the crystal's structure and ground state.", "The crystal lies 30 meV per atom above another structure of this formula, one from OQMD in space group Pnma."]}, "run_times": {"this_property": ["Our DFT code, r²SCAN single point with density of states (6 atoms, 10×10×10 k-mesh, 17×17×17 k-mesh for the density of states): 15 s on 16 vCPUs (AMD EPYC)."]}}